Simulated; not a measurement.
{"formula": "Ag2ZrF6", "space_group": "P4_2/mnm", "property": "point defect", "of": {"defect": "Zr vacancy"}, "method": {"name": "r²SCAN supercell at one k-point, searched from several starting structures in PBEsol, corrected for its size, and set against HSE06's band edges", "program": "VASP 6.6.1, with our DFT code for the band edges and the permittivity, and pydefect 0.10.1 for the correction"}, "notes": ["Charges from +2 to −4 were calculated, in a supercell of 72 atoms whose images lie 10.6 Å apart. There, at one mean-value k-point, away from Γ, VASP relaxed 42 defect structures with PBEsol, and then, with r²SCAN, the best at each charge that the defect held. A relaxation stops, often at its first step in the second functional, once it is predicted to gain under 4 meV more in the first or 8 meV in the second, and that gain is counted. One that runs out of steps may have up to 50 meV left. The size correction (after Kumagai and Oba) uses a static permittivity of 7.0 to 8.4 by axis.", "Each charge's spin was chosen at a k-point that splits degenerate levels, and in PBEsol unless another came close there, so a higher one may be the true one. Only the nearest neighbours are listed, so longer bonds may be left out.", "The remaining notes are on the crystal's structure and ground state.", "r²SCAN puts Cu's and Ag's filled d levels too high, so such a compound's gap is typically 1 to 2 eV too narrow, and can close."], "caution": "Some of these results are doubtful; see the notes after them.", "values": {"stable_charges": null, "transition_levels": null, "formation_energy_with_fermi_level_at_valence_band_top_eV": null, "formation_energy_with_fermi_level_in_mid_gap_eV": null}, "structure": {"cell": {"a": 5.303, "c": 10.72}, "sites": [["Ag", "4e", 0, 0, 0.337], ["Zr", "2a", 0, 0, 0], ["F", "4f", 0.2686, 0.2686, 0], ["F", "8j", 0.3159, 0.3159, 0.3622]], "relaxed_in": "r²SCAN", "starting_structure": "a calculated one from the Alexandria database"}, "ground_state": {"method": "r²SCAN", "program": "our DFT code", "energy_above_hull_meV_per_atom": 53, "magnetic_order": "none"}, "notes_on_the_results": {"notes": ["The band edges are HSE06's, by our DFT code, 4.4 eV apart. Aligned by the mean electrostatic potential, HSE06's valence-band top lies 1.07 eV below r²SCAN's, and its conduction-band bottom 0.58 eV above r²SCAN's, whose gap is 2.74 eV with the supercell's settings. Unless it is said below, a deep level stays put while those edges move, so its depth changes by that edge's shift.", "The defect's levels aren't settled, since at a charge of 0 and −4 a run didn't finish or didn't settle, and at a charge of −2 the whole cell rearranged. Started from the same rearrangement, the perfect supercell gains nothing that matters in PBEsol, so the rearrangement is the defect's own, and reaches too far for this cell.", "The study goes on without counting those runs of the defect, so none of the numbers below is settled. That leaves no calculated state at a charge of −4, though one there may be stable. It may lie far lower, so any formation energy below may be far too high, and any charge beyond those that were calculated is a guess. As the Fermi level rises through the gap, the defect's charge goes from +2 to +1, then −1, then −3. (+2/+1) lies 0.32 eV above the valence-band top and 4.07 eV below the conduction-band bottom. (+1/−1) lies 1.04 eV above the valence-band top and 3.36 eV below the conduction-band bottom. It takes more than one electron at once (negative U), and there the charge 0 lies 0.12 eV higher. (−1/−3) lies 1.72 eV above the valence-band top and 2.67 eV below the conduction-band bottom. It takes more than one electron at once (negative U), and there the charge −2 lies 0.69 eV higher. But one of the defect's orbitals is on the border between those that move with their band edge and those that don't, which leaves its level (+2/+1) unsettled.", "At a charge of −3, with one unpaired electron and 49% of the atoms' spin on one Ag, one Ag atom nearby moves 2.1 Å towards the site, and then has 4 F at 2.24 to 2.52 Å, while 2 other Ag atoms move 1.3 to 1.8 Å towards the site. At a charge of −1, with one unpaired electron, one Ag atom nearby moves 1.9 Å towards the site, and then has 4 F at 2.05 to 2.40 Å, while one other Ag atom moves 1.9 Å towards the site. At a charge of +1, with one unpaired electron, its 6 nearest F (at first 2.02 Å away) move about 0.75 Å outwards. At a charge of +2, one Ag atom nearby moves 1.5 Å towards the site, and then has 4 F at 2.04 to 2.44 Å, while one other Ag atom moves 1.4 Å towards the site.", "Formation energy, not settled: 0.17 eV with the Fermi level in mid-gap (0.92 eV at the valence-band top and −6.42 eV at the conduction-band bottom), under the conditions of growth that favour the defect most, with a chemical potential, counted from the element at 0 K, of −13.56 eV for Zr, in equilibrium with solid AgF from our own calculations, solid Ag₇Zr₆F₃₁ from the Materials Project and solid Ag₃F₄ (structure by analogy). Under the conditions that favour it least, it costs 1.12 eV more. Where the energy is below zero, the defect would form until it had moved the Fermi level. These energies put the crystal 48 meV per atom above its competing phases of other formulas, so it is taken as level with them, which narrows the chemical potentials' range or fixes them.", "At a charge of +2 the defect can capture an electron from the conduction-band bottom, which frees 4.07 eV. Its luminescence isn't settled, since its level (+2/+1) turns on whether one of its orbitals moves with a band edge, which is in doubt, so these numbers are only for information. The atoms then rearrange, by 23.9 amu^½ Å in mass-weighted distance, and give 0.45 eV to phonons, so the emission peaks at 3.62 eV. Of that relaxation, 0.37 eV is the correction for the cell's size, mostly for the ions' polarisation beyond it. The motion and its forces are only those within the cell. An atom moves by 1.5 Å or more, so that distance is too long if a like site lies nearer. By the forces that set off that motion, the phonons' mean energy is 35 meV, and so the Huang–Rhys factor is 13. That makes the band 0.30 eV wide at half its height in the cold, and 0.39 eV at 300 K. The two states' parabolas cross 7.3 eV up, which is the classical barrier to capture without light. Any error in HSE06's gap passes into these energies.", "At a charge of +2, 0, −2 and −4 at least one starting structure didn't settle, or rearranged the whole cell, and is left out. At a charge of −2 or above, the vacancy's holes can bond the anions around it in many ways. So further starting structures brought those anions together, or moved one towards the empty site. The most promising new structures, if any, were also relaxed in r²SCAN, and count where it finds them clearly lower. A still lower one isn't ruled out. The spin isn't settled, since with three unpaired electrons the charge of +1 lies only about 0.01 eV higher than with one.", "These further numbers aren't settled. Another state at a charge of −2 isn't counted, since the whole cell rearranged. If it is counted, then by r²SCAN's own states, at +2, +1, 0, −1, −2 and −3, (+1/−2) lies 0.98 eV above the valence-band top, and (−2/−3) lies 1.83 eV below the conduction-band bottom. The formation energy in mid-gap is then −0.20 eV, under the conditions of growth that favour the defect most.", "The remaining notes are on the crystal's structure and ground state.", "The crystal lies 53 meV per atom above another structure of this formula, one built by analogy with a form of K₂ZrF₆, in space group C2/c."], "on_the_method": {"known_error": "This sort of defect wasn't checked systematically, but donors' levels deeper than 0.1 eV were 0.4 eV from measured ones on average, and anion vacancies' 0.6 eV; formation energies were 0.5 eV off for Schottky and Frenkel pairs, nearly all in halides, and a like calculation of neutral oxygen vacancies was 0.8 eV off."}}, "run_times": {"this_property": ["Our DFT code, r²SCAN single point (18 atoms, 36 k-points): 8 s on 4 vCPUs (AMD EPYC).", "Our DFT code, HSE06 single point (18 atoms, 75 k-points): 50 s on 16 vCPUs (AMD EPYC).", "Our DFT code, r²SCAN single point with band energies (18 atoms, 64 k-points, bands at 4 k-points): 9 s on 4 vCPUs (AMD EPYC).", "Our DFT code, r²SCAN DFPT Γ-point phonons, permittivity and Born charges with their ground state (18 atoms, 75 k-points, further k-points of its own for the field's response): 63 s on 16 vCPUs (Intel Xeon).", "pydefect, finite-size charge corrections, 39 runs: 2 to 3 s each on 4 vCPUs, summing to 1.7 min.", "Its runs, timed or not, include those on the perfect crystal, and any on an element, but not those behind its hull of competing phases."]}}